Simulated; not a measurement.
{"formula": "Y2MgPdO6", "space_group": "P2_1/c", "property": "relaxed structure and formation energy", "method": {"name": "r²SCAN", "program": "dft", "known_error": "On oxides and halides in our tests, it missed measured formation enthalpies by 0.07 eV per atom and volumes by 1% on average. Its competing phases and elements may have used any of our builds. Put on one zero, their energies agreed within 0.13 meV per atom in nine of ten, but about one magnetic run in fifty ended in another state."}, "notes": ["A learned potential took the relaxation's first steps, and DFT finished it. No distortion of lower symmetry was looked for, except any that an order of spins or orbitals brings, so the crystal may be unstable against one.", "The hull is built from a list of measured and predicted phases of these elements, in the same method. Most of those were relaxed by a learned potential and then loosely by DFT, which in a few left the potential's cell as it was.", "In our tests the cohesive energies of 22 transition metals missed by 0.4 eV per atom on average, and a compound carries its elements' errors in proportion.", "A label such as O1 counts that element's sites, in the structure's order.", "Our list of phases has no other structure of this formula, so none was compared.", "In our tests on compounds of Rh, Ir, Pd, Pt or Au with oxygen or a halogen, the gap in r²SCAN was typically 30 to 50% narrower than HSE06's, which may itself be too wide."], "structure": {"cell": {"a": 5.297, "b": 5.638, "c": 9.262, "beta": 124.62}, "sites": [["Y", "4e", 0.2697, 0.0723, 0.7491], ["Mg", "2a", 0, 0, 0], ["Pd", "2d", 0.5, 0, 0.5], ["O", "4e", 0.1364, 0.044, 0.2532], ["O", "4e", 0.2502, 0.6927, 0.0576], ["O", "4e", 0.3743, 0.1991, 0.06]], "relaxed_in": "r²SCAN", "before_relaxation": {"source": "a calculated one from the Alexandria database", "space_group": "P2_1/c", "cell": {"a": 5.361, "b": 5.7, "c": 9.38, "beta": 124.54}, "sites": [["Y", "4e", 0.2704, 0.0719, 0.749], ["Mg", "2a", 0, 0, 0], ["Pd", "2d", 0.5, 0, 0.5], ["O", "4e", 0.1329, 0.0467, 0.2529], ["O", "4e", 0.2513, 0.6938, 0.0593], ["O", "4e", 0.3749, 0.1985, 0.062]]}}, "values": {"formation_energy_eV_per_atom": -2.733, "energy_above_hull_meV_per_atom": 10, "cohesive_energy_eV_per_atom": 5.84, "band_gap_eV": 2.14, "gap_is_direct": true, "least_direct_gap_eV": 2.14, "density_g_per_cm3": 5.9, "volume_Å3_per_atom": 11.38, "magnetic_order": "none", "dimensions_of_bonding": 3, "is_polar": false, "nearest_neighbours_Å": {"Pd–O": 2.0, "Mg–O": 2.04, "Y–O": 2.24}, "neighbours": {"Y": "8 O at 2.24 to 2.70 Å [1 more O at 3.23 Å]", "Mg": "6 O (2 at 2.04 and 4 at 2.06 Å) [MgO₆ octahedron]", "Pd": "6 O (4 at 2.00 and 2 at 2.01 Å) [PdO₆ octahedron]", "O1": "1 Pd at 2.00 Å, 1 Mg at 2.04 Å and 2 Y at 2.24 and 2.28 Å", "O2": "1 Pd at 2.00 Å, 1 Mg at 2.06 Å and 3 Y (1 at 2.28, 1 at 2.50 and 1 at 2.69 Å)", "O3": "1 Pd at 2.01 Å, 1 Mg at 2.06 Å and 3 Y (1 at 2.29, 1 at 2.48 and 1 at 2.70 Å)"}, "shortest_distances_of_other_pairs_Å": {"Y–Mg": 3.07, "Y–Pd": 3.08, "Y–Y": 3.72, "Mg–Pd": 3.81}, "lowest_mixture_of_other_formulas": [{"formula": "Y2Pd2O7", "space_group": "Fd-3m", "share_of_atoms": 0.55, "formation_energy_eV_per_atom": -2.147, "structure_is_from": "Alexandria"}, {"formula": "Y2O3", "space_group": "Ia-3", "share_of_atoms": 0.25, "formation_energy_eV_per_atom": -3.871, "structure_is_from": "the Materials Project"}, {"formula": "MgO", "space_group": "Fm-3m", "share_of_atoms": 0.2, "formation_energy_eV_per_atom": -2.973, "structure_is_from": "the Materials Project"}], "energy_above_that_mixture_meV_per_atom": 10}, "notes_on_the_results": {"notes": ["Through its 8 O, Y shares faces with 1 Mg and 1 Pd, edges with 4 Y, 2 Mg and 2 Pd, and corners with 6 Y, 1 Mg and 1 Pd. Through its 6 O, Mg shares faces with 2 Y, edges with 4 Y, and corners with 2 Y and 6 Pd. Through its 6 O, Pd shares faces with 2 Y, edges with 4 Y, and corners with 2 Y and 6 Mg.", "The formation energy is relative to hcp Y (ferromagnetic in r²SCAN, unlike the real metal; the moments lower that metal by about 40 meV per Y atom), hcp Mg, fcc Pd (ferromagnetic in r²SCAN, unlike the real metal; the moments lower that metal by about 10 meV per Pd atom) and O₂ molecules.", "The relaxed crystal is itself among the listed phases, one from Alexandria.", "No moments survive from a start with parallel spins.", "The band gap is direct, at the zone-boundary point k = (0.5, 0.5, −0.5). Here k is in the reciprocal axes of the conventional cell."]}, "run_times": {"relaxation_and_ground_state": ["The learned potential PET-MAD, first guess at the structure, which DFT may not use (20 atoms): 17 s on 4 vCPUs (AMD EPYC).", "r²SCAN single point (20 atoms, 36 k-points, spin-polarised): 15 s on 4 vCPUs (AMD EPYC).", "r²SCAN single point (20 atoms, 180 k-points): 11 s on 16 vCPUs (AMD EPYC).", "r²SCAN relaxation (20 atoms, 36 k-points, 5 steps): 9 s on 16 vCPUs (AMD EPYC).", "r²SCAN single point with band energies (20 atoms, 48 k-points, bands at 98 k-points): 9 s on 16 vCPUs (AMD EPYC).", "r²SCAN single point with band energies, 2 runs (20 atoms, 48 k-points): 13 s (bands at 31 k-points) and 13 s (bands at 10 k-points) on 4 vCPUs (AMD EPYC).", "Together these used 12 vCPU-minutes."]}}